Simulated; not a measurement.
{"formula": "Ba5CrN5", "space_group": "C2/m", "property": "shifts of the vibrations at Γ with pressure", "method": {"name": "harmonic modes at Γ, from force constants by displacements in r²SCAN+rVV10, in cells with 1% less and more volume, with the shape and atoms relaxed", "program": "The DFT code, with our own scripts for the modes and their slopes", "known_error": "In our tests on 14 insulators without moments, half of 62 measured slopes, all under 10 cm⁻¹ per GPa, were met within 0.4, and nine in ten within 1.1."}, "notes": ["A Grüneisen parameter is −d ln ν/d ln V, and a slope is that times the frequency over the bulk modulus, both at zero pressure and 0 K.", "In our tests, two codes' Grüneisen parameters differed by up to 0.15 for lines above 170 cm⁻¹, and mostly by up to 0.4 for those from 90 to 150, and none under 90 was compared. For a line near 90 cm⁻¹ that pressure softens fast, they were −5.9 and −4.4.", "Polar modes are taken at their transverse frequencies.", "The cell's angles change too, so the axes' changes needn't add up to the volume's."], "caution": "The crystal's structure or ground state is in some doubt; see the notes after the results.", "structure": {"cell": {"a": 10.524, "b": 11.676, "c": 9.368, "beta": 111.1}, "sites": [["Ba", "4i", 0.0758, 0, 0.2019], ["Ba", "4i", 0.3363, 0, 0.0065], ["Ba", "4i", 0.3873, 0, 0.6157], ["Ba", "8j", 0.1705, 0.2647, 0.7562], ["Cr", "4g", 0, 0.2424, 0], ["N", "4i", 0.3496, 0, 0.3111], ["N", "8j", 0.0589, 0.3281, 0.1622], ["N", "8j", 0.1299, 0.1535, 0.9922]], "relaxed_in": "r²SCAN+rVV10", "starting_structure": "a calculated one from the Materials Project"}, "values": {"highest_mode_slope_cm-1_per_GPa": 8.9, "highest_mode_gruneisen_parameter": 0.38, "least_gruneisen_parameter_of_modes_from_50_cm-1": -0.09, "modes": [{"frequency_cm-1": 67, "symmetry": "Bg", "allowed_in": "Raman", "gruneisen_parameter": 1.0, "slope_cm-1_per_GPa": 1.8, "kinetic_energy_and_motion": "Ba 96%"}, {"frequency_cm-1": 69, "symmetry": "Ag", "allowed_in": "Raman", "gruneisen_parameter": 1.7, "slope_cm-1_per_GPa": 3.2, "kinetic_energy_and_motion": "Ba 100%"}, {"frequency_cm-1": 70, "symmetry": "Bu", "allowed_in": "infrared", "gruneisen_parameter": 0.8, "slope_cm-1_per_GPa": 1.5, "kinetic_energy_and_motion": "Ba 98%"}, {"frequency_cm-1": 72, "symmetry": "Bg", "allowed_in": "Raman", "gruneisen_parameter": 1.3, "slope_cm-1_per_GPa": 2.7, "kinetic_energy_and_motion": "Ba 97%"}, {"frequency_cm-1": 73, "symmetry": "Ag", "allowed_in": "Raman", "gruneisen_parameter": 0.8, "slope_cm-1_per_GPa": 1.7, "kinetic_energy_and_motion": "Ba 99%"}, {"frequency_cm-1": 73, "symmetry": "Bu", "allowed_in": "infrared", "gruneisen_parameter": 1.8, "slope_cm-1_per_GPa": 3.7, "kinetic_energy_and_motion": "Ba 100%"}, {"frequency_cm-1": 76, "symmetry": "Au", "allowed_in": "infrared", "gruneisen_parameter": 1.7, "slope_cm-1_per_GPa": 3.5, "kinetic_energy_and_motion": "Ba 99%"}, {"frequency_cm-1": 81, "symmetry": "Bu", "allowed_in": "infrared", "gruneisen_parameter": 1.4, "slope_cm-1_per_GPa": 3.2, "kinetic_energy_and_motion": "Ba 98%"}, {"frequency_cm-1": 82, "symmetry": "Ag", "allowed_in": "Raman", "gruneisen_parameter": 0.9, "slope_cm-1_per_GPa": 2.0, "kinetic_energy_and_motion": "Ba 99%"}, {"frequency_cm-1": 83, "symmetry": "Bg", "allowed_in": "Raman", "gruneisen_parameter": 0.2, "slope_cm-1_per_GPa": 0.6, "kinetic_energy_and_motion": "Ba 91%"}, {"frequency_cm-1": 84, "symmetry": "Bg", "allowed_in": "Raman", "gruneisen_parameter": 0.9, "slope_cm-1_per_GPa": 2.1, "kinetic_energy_and_motion": "Ba 88%"}, {"frequency_cm-1": 90, "symmetry": "Bu", "allowed_in": "infrared", "gruneisen_parameter": 1.6, "slope_cm-1_per_GPa": 4.0, "kinetic_energy_and_motion": "Ba 95%"}, {"frequency_cm-1": 91, "symmetry": "Au", "allowed_in": "infrared", "gruneisen_parameter": 1.2, "slope_cm-1_per_GPa": 3.1, "kinetic_energy_and_motion": "Ba 99%"}, {"frequency_cm-1": 96, "symmetry": "Bu", "allowed_in": "infrared", "gruneisen_parameter": 0.7, "slope_cm-1_per_GPa": 1.9, "kinetic_energy_and_motion": "Ba 97%"}, {"frequency_cm-1": 100, "symmetry": "Bg", "allowed_in": "Raman", "gruneisen_parameter": 0.0, "slope_cm-1_per_GPa": 0.0, "kinetic_energy_and_motion": "Ba 82%"}, {"frequency_cm-1": 100, "symmetry": "Ag", "allowed_in": "Raman", "gruneisen_parameter": 0.9, "slope_cm-1_per_GPa": 2.4, "kinetic_energy_and_motion": "Ba 98%"}, {"frequency_cm-1": 102, "symmetry": "Au", "allowed_in": "infrared", "gruneisen_parameter": 1.4, "slope_cm-1_per_GPa": 4.0, "kinetic_energy_and_motion": "Ba 97%"}, {"frequency_cm-1": 103, "symmetry": "Ag", "allowed_in": "Raman", "gruneisen_parameter": 0.7, "slope_cm-1_per_GPa": 2.0, "kinetic_energy_and_motion": "Ba 98%"}, {"frequency_cm-1": 108, "symmetry": "Bg", "allowed_in": "Raman", "gruneisen_parameter": 0.7, "slope_cm-1_per_GPa": 2.2, "kinetic_energy_and_motion": "Ba 92%"}, {"frequency_cm-1": 113, "symmetry": "Bu", "allowed_in": "infrared", "gruneisen_parameter": 1.0, "slope_cm-1_per_GPa": 3.2, "kinetic_energy_and_motion": "Ba 97%"}, {"frequency_cm-1": 116, "symmetry": "Ag", "allowed_in": "Raman", "gruneisen_parameter": 0.6, "slope_cm-1_per_GPa": 1.8, "kinetic_energy_and_motion": "Ba 98%"}, {"frequency_cm-1": 121, "symmetry": "Au", "allowed_in": "infrared", "gruneisen_parameter": 0.4, "slope_cm-1_per_GPa": 1.5, "kinetic_energy_and_motion": "Ba 95%"}, {"frequency_cm-1": 123, "symmetry": "Ag", "allowed_in": "Raman", "gruneisen_parameter": 1.1, "slope_cm-1_per_GPa": 3.7, "kinetic_energy_and_motion": "Ba 99%"}, {"frequency_cm-1": 128, "symmetry": "Au", "allowed_in": "infrared", "gruneisen_parameter": 0.6, "slope_cm-1_per_GPa": 2.1, "kinetic_energy_and_motion": "Ba 99%"}, {"frequency_cm-1": 128, "symmetry": "Ag", "allowed_in": "Raman", "gruneisen_parameter": 1.0, "slope_cm-1_per_GPa": 3.5, "kinetic_energy_and_motion": "Ba 96%"}, {"frequency_cm-1": 134, "symmetry": "Bu", "allowed_in": "infrared", "gruneisen_parameter": 0.8, "slope_cm-1_per_GPa": 2.8, "kinetic_energy_and_motion": "Ba 96%"}, {"frequency_cm-1": 143, "symmetry": "Ag", "allowed_in": "Raman", "gruneisen_parameter": 1.0, "slope_cm-1_per_GPa": 4.0, "kinetic_energy_and_motion": "Ba 99%"}, {"frequency_cm-1": 159, "symmetry": "Bg", "allowed_in": "Raman", "gruneisen_parameter": 0.9, "slope_cm-1_per_GPa": 3.9, "kinetic_energy_and_motion": "N 76%"}, {"frequency_cm-1": 161, "symmetry": "Bg", "allowed_in": "Raman", "gruneisen_parameter": 1.6, "slope_cm-1_per_GPa": 7.4, "kinetic_energy_and_motion": "N 61%, Ba 22%, Cr 17%"}, {"frequency_cm-1": 169, "symmetry": "Bu", "allowed_in": "infrared", "gruneisen_parameter": 1.8, "slope_cm-1_per_GPa": 8.5, "kinetic_energy_and_motion": "N 61%, Cr 22%, Ba 17%; shifts CrN₄ groups"}, {"frequency_cm-1": 179, "symmetry": "Au", "allowed_in": "infrared", "gruneisen_parameter": 1.42, "slope_cm-1_per_GPa": 7.1, "kinetic_energy_and_motion": "N 47%, Cr 35%, Ba 19%; shifts CrN₄ groups"}, {"frequency_cm-1": 180, "symmetry": "Bu", "allowed_in": "infrared", "gruneisen_parameter": 0.47, "slope_cm-1_per_GPa": 2.4, "kinetic_energy_and_motion": "N 84%; turns CrN₄ groups"}, {"frequency_cm-1": 192, "symmetry": "Ag", "allowed_in": "Raman", "gruneisen_parameter": 1.29, "slope_cm-1_per_GPa": 6.9, "kinetic_energy_and_motion": "N 52%, Cr 40%; shifts CrN₄ groups"}, {"frequency_cm-1": 199, "symmetry": "Bg", "allowed_in": "Raman", "gruneisen_parameter": 0.77, "slope_cm-1_per_GPa": 4.3, "kinetic_energy_and_motion": "N 66%, Cr 19%"}, {"frequency_cm-1": 207, "symmetry": "Bu", "allowed_in": "infrared", "gruneisen_parameter": 1.03, "slope_cm-1_per_GPa": 6.0, "kinetic_energy_and_motion": "N 58%, Cr 24%, Ba 18%"}, {"frequency_cm-1": 223, "symmetry": "Ag", "allowed_in": "Raman", "gruneisen_parameter": 0.99, "slope_cm-1_per_GPa": 6.1, "kinetic_energy_and_motion": "N 97%; turns CrN₄ groups"}, {"frequency_cm-1": 231, "symmetry": "Bu", "allowed_in": "infrared", "gruneisen_parameter": 0.33, "slope_cm-1_per_GPa": 2.1, "kinetic_energy_and_motion": "N 90%; turns CrN₄ groups"}, {"frequency_cm-1": 231, "symmetry": "Au", "allowed_in": "infrared", "gruneisen_parameter": 0.99, "slope_cm-1_per_GPa": 6.4, "kinetic_energy_and_motion": "N 97%"}, {"frequency_cm-1": 246, "symmetry": "Au", "allowed_in": "infrared", "gruneisen_parameter": 0.77, "slope_cm-1_per_GPa": 5.3, "kinetic_energy_and_motion": "N 97%; turns CrN₄ groups"}, {"frequency_cm-1": 253, "symmetry": "Bg", "allowed_in": "Raman", "gruneisen_parameter": 0.92, "slope_cm-1_per_GPa": 6.5, "kinetic_energy_and_motion": "N 95%"}, {"frequency_cm-1": 270, "symmetry": "Ag", "allowed_in": "Raman", "gruneisen_parameter": 1.72, "slope_cm-1_per_GPa": 13.0, "kinetic_energy_and_motion": "N 97%"}, {"frequency_cm-1": 272, "symmetry": "Bg", "allowed_in": "Raman", "gruneisen_parameter": 0.27, "slope_cm-1_per_GPa": 2.1, "kinetic_energy_and_motion": "N 74%, Cr 22%"}, {"frequency_cm-1": 274, "symmetry": "Bu", "allowed_in": "infrared", "gruneisen_parameter": 1.96, "slope_cm-1_per_GPa": 15.0, "kinetic_energy_and_motion": "N 84%"}, {"frequency_cm-1": 321, "symmetry": "Bu", "allowed_in": "infrared", "gruneisen_parameter": -0.09, "slope_cm-1_per_GPa": -0.8, "kinetic_energy_and_motion": "N 94%"}, {"frequency_cm-1": 347, "symmetry": "Ag", "allowed_in": "Raman", "gruneisen_parameter": 0.3, "slope_cm-1_per_GPa": 3.0, "kinetic_energy_and_motion": "N 96%"}, {"frequency_cm-1": 386, "symmetry": "Au", "allowed_in": "infrared", "gruneisen_parameter": -0.01, "slope_cm-1_per_GPa": -0.1, "kinetic_energy_and_motion": "N 98%; bends CrN₄ groups"}, {"frequency_cm-1": 391, "symmetry": "Ag", "allowed_in": "Raman", "gruneisen_parameter": 0.27, "slope_cm-1_per_GPa": 3.0, "kinetic_energy_and_motion": "N 100%; bends CrN₄ groups"}, {"frequency_cm-1": 423, "symmetry": "Ag", "allowed_in": "Raman", "gruneisen_parameter": 0.02, "slope_cm-1_per_GPa": 0.3, "kinetic_energy_and_motion": "N 91%; bends CrN₄ groups"}, {"frequency_cm-1": 430, "symmetry": "Au", "allowed_in": "infrared", "gruneisen_parameter": 0.32, "slope_cm-1_per_GPa": 3.8, "kinetic_energy_and_motion": "N 98%; bends CrN₄ groups"}, {"frequency_cm-1": 431, "symmetry": "Bg", "allowed_in": "Raman", "gruneisen_parameter": 0.33, "slope_cm-1_per_GPa": 4.0, "kinetic_energy_and_motion": "N 83%, Cr 16%; bends CrN₄ groups"}, {"frequency_cm-1": 439, "symmetry": "Bg", "allowed_in": "Raman", "gruneisen_parameter": 0.24, "slope_cm-1_per_GPa": 3.0, "kinetic_energy_and_motion": "N 81%, Cr 18%; bends CrN₄ groups"}, {"frequency_cm-1": 443, "symmetry": "Au", "allowed_in": "infrared", "gruneisen_parameter": 0.02, "slope_cm-1_per_GPa": 0.3, "kinetic_energy_and_motion": "N 83%, Cr 17%; bends CrN₄ groups"}, {"frequency_cm-1": 445, "symmetry": "Bu", "allowed_in": "infrared", "gruneisen_parameter": 0.21, "slope_cm-1_per_GPa": 2.5, "kinetic_energy_and_motion": "N 72%, Cr 27%; bends CrN₄ groups"}, {"frequency_cm-1": 466, "symmetry": "Bu", "allowed_in": "infrared", "gruneisen_parameter": 0.23, "slope_cm-1_per_GPa": 3.0, "kinetic_energy_and_motion": "N 86%; bends CrN₄ groups"}, {"frequency_cm-1": 480, "symmetry": "Ag", "allowed_in": "Raman", "gruneisen_parameter": 0.13, "slope_cm-1_per_GPa": 1.8, "kinetic_energy_and_motion": "N 90%; bends CrN₄ groups"}, {"frequency_cm-1": 731, "symmetry": "Au", "allowed_in": "infrared", "gruneisen_parameter": 0.45, "slope_cm-1_per_GPa": 9.1, "kinetic_energy_and_motion": "N 66%, Cr 34%; stretches Cr–N antisymmetrically"}, {"frequency_cm-1": 734, "symmetry": "Bg", "allowed_in": "Raman", "gruneisen_parameter": 0.37, "slope_cm-1_per_GPa": 7.7, "kinetic_energy_and_motion": "N 65%, Cr 35%; stretches Cr–N antisymmetrically"}, {"frequency_cm-1": 741, "symmetry": "Bu", "allowed_in": "infrared", "gruneisen_parameter": 0.56, "slope_cm-1_per_GPa": 11.7, "kinetic_energy_and_motion": "N 69%, Cr 30%; stretches Cr–N antisymmetrically"}, {"frequency_cm-1": 748, "symmetry": "Bg", "allowed_in": "Raman", "gruneisen_parameter": 0.49, "slope_cm-1_per_GPa": 10.3, "kinetic_energy_and_motion": "N 67%, Cr 33%; stretches Cr–N antisymmetrically"}, {"frequency_cm-1": 757, "symmetry": "Ag", "allowed_in": "Raman", "gruneisen_parameter": 0.47, "slope_cm-1_per_GPa": 9.8, "kinetic_energy_and_motion": "N 68%, Cr 32%; stretches Cr–N antisymmetrically"}, {"frequency_cm-1": 766, "symmetry": "Bu", "allowed_in": "infrared", "gruneisen_parameter": 0.38, "slope_cm-1_per_GPa": 8.1, "kinetic_energy_and_motion": "N 69%, Cr 31%; stretches Cr–N antisymmetrically"}, {"frequency_cm-1": 842, "symmetry": "Au", "allowed_in": "infrared", "gruneisen_parameter": 0.38, "slope_cm-1_per_GPa": 8.9, "kinetic_energy_and_motion": "N 100%; stretches Cr–N symmetrically"}, {"frequency_cm-1": 844, "symmetry": "Ag", "allowed_in": "Raman", "gruneisen_parameter": 0.38, "slope_cm-1_per_GPa": 8.9, "kinetic_energy_and_motion": "N 100%; stretches Cr–N symmetrically"}], "bulk_modulus_GPa": 36, "percent_change_of_axes_for_1_percent_of_volume": {"a": 0.27, "b": 0.16, "c": 0.58}}, "ground_state": {"method": "r²SCAN+rVV10", "program": "dft", "energy_above_hull_meV_per_atom": 0, "magnetic_order": "none"}, "notes_on_the_results": {"notes": ["A separate calculation of its harmonic spectrum, by frozen waves, found no imaginary mode at its own wavevectors.", "The remaining notes are on the crystal's structure and ground state.", "In r²SCAN+rVV10, a gap as narrow as this crystal's is often half the real one, or less."]}, "run_times": {"this_property": ["r²SCAN+rVV10 relaxation in a fixed cell, 7 runs (22 atoms, 96 k-points): from 17 s (1 step) to 53 s (5 steps) on 16 vCPUs (AMD EPYC), summing to 4.5 min.", "r²SCAN+rVV10 finite-difference Γ-point phonons with their ground state, 3 runs (22 atoms, 96 k-points): 6.6 to 10 min each on 16 vCPUs (AMD EPYC), summing to 25 min.", "Together these used 8.0 vCPU-hours."]}}